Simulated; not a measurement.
{"formula": "Rb2WBr6", "space_group": "C2/m", "property": "band gap", "method": {"name": "HSE06, without phonons or spin–orbit coupling", "program": "dft", "known_error": "In our one test on a magnet of a 4d or 5d metal HSE06's gap was about 2 eV wider than the measured one, and in 44 magnetic insulators of 3d metals it missed by 0.7 eV on average."}, "notes": ["Those differ slightly, which adds to the error of any difference between the runs, and can by itself fail a check.", "Whether the gap is direct is judged in the zone of the magnetic cell, which is twice as large as the crystal's primitive cell and folds its bands.", "Spin–orbit coupling, which is left out, may change this gap.", "An atomic sphere holds only a third to three quarters of a 4d or 5d ion's spin.", "The remaining notes are on the crystal's structure and ground state.", "The magnetic orders were compared without spin–orbit coupling, which is strong on W, and can change which is lowest.", "r²SCAN+U+rVV10 can choose the wrong magnetic order, or give one to a crystal that really has none.", "With a U, an order of the d orbitals can distort a crystal far more than it really does."], "caution": "The crystal's structure or ground state is in some doubt; see the notes after the results.", "structure": {"cell": {"a": 12.842, "b": 7.371, "c": 7.375, "beta": 124.73}, "sites": [["Rb", "4i", 0.2499, 0, 0.7493], ["W", "2a", 0, 0, 0], ["Br", "4i", 0.2426, 0, 0.2425], ["Br", "8j", 0.0002, 0.2444, 0.7558]], "relaxed_in": "r²SCAN+U+rVV10 (U = 3 eV on W)", "starting_structure": "a measured one from the Crystallography Open Database"}, "values": {"band_gap_eV": 1.18, "gap_type": "indirect", "least_direct_gap_eV": 1.33, "band_gap_with_spin_orbit_eV": null, "sizes_of_the_largest_moments_within_atomic_spheres_μB": {"W": 1.33}}, "ground_state": {"method": "r²SCAN+U+rVV10", "program": "dft", "energy_above_hull_meV_per_atom": 0, "band_gap_eV": 1.46, "band_gap_with_spin_orbit_eV": 1.45, "magnetic_order": "antiferromagnetic"}, "notes_on_the_results": {"notes": ["HSE06 with spin–orbit coupling isn't set up here for magnets. The change that the coupling makes in r²SCAN+U+rVV10 would leave a gap of 1.17 eV, but what it does to this partly filled shell there needn't hold in HSE06.", "The remaining notes are on the crystal's structure and ground state.", "The crystal's structure is within 0.1 Å of space group Fm-3m.", "The crystal's relaxation began in space group Fm-3m with 9 atoms in the primitive cell, and didn't keep that symmetry.", "The gap in r²SCAN+U+rVV10 may be too narrow, but a U on Mo or W can also open a gap in a crystal that is really a metal."]}, "run_times": {"this_property": ["HSE06 single point with band energies (18 atoms, 18 k-points, bands at 7 k-points, spin-polarised): 57 s on 32 vCPUs (AMD EPYC).", "PBEsol+U single point, 2 runs (18 atoms, 4 k-points, spin-polarised): 10 to 11 s each on 4 vCPUs (AMD EPYC).", "PBEsol+U search for the lowest filling of the orbitals (18 atoms, 4 k-points, spin-polarised, light settings): 70 s on 4 vCPUs (AMD EPYC).", "HSE06 single point with band energies (18 atoms, 18 k-points, bands at 7 k-points, spin-polarised): 5.7 min on 32 vCPUs (AMD EPYC).", "Together these used 3.7 vCPU-hours."]}}